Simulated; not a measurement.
{"formula": "SrV2O6", "space_group": "C2/m", "property": "band gap", "method": {"name": "HSE06, without phonons or spin–orbit coupling, but for the values that name the coupling", "program": "dft"}, "notes": ["HSE06's band edges were sought on its k-mesh, at points where the ground state's bands lie at or near their edges, and where its own levels pointed to a narrower gap. So a place that symmetry doesn't fix is usually taken from those bands, and is only rough.", "Coordinates of k are in the reciprocal axes of the conventional cell."], "values": {"band_gap_eV": 4.57, "gap_type": "indirect", "valence_top_at": "near k = (0.27, 0.28, −0.23)", "conduction_bottom_at": "zone-boundary point k = (0.5, 0.5, 0)", "least_direct_gap_eV": 4.63, "least_direct_gap_at": "zone-boundary point k = (1, 0, 0)", "band_gap_with_spin_orbit_eV": 4.57}, "structure": {"cell": {"a": 10.538, "b": 3.704, "c": 7.284, "beta": 103.29}, "sites": [["Sr", "2a", 0, 0, 0], ["V", "4i", 0.2357, 0, 0.6637], ["O", "4i", 0.0947, 0, 0.717], ["O", "4i", 0.2465, 0, 0.3983], ["O", "4i", 0.3529, 0, 0.8632]], "relaxed_in": "r²SCAN", "starting_structure": "a calculated one from the Open Quantum Materials Database"}, "ground_state": {"method": "r²SCAN", "program": "dft", "energy_above_hull_meV_per_atom": 18, "band_gap_eV": 3.27, "magnetic_order": "none"}, "notes_on_the_results": {"notes": ["Spin–orbit coupling doesn't change the gap in r²SCAN on this structure, and so is taken not to change HSE06's.", "The remaining notes are on the crystal's structure and ground state.", "The crystal lies 18 meV per atom above another structure of this formula, a measured one (COD 1540209) in space group Pnma."], "on_the_method": {"known_error": "In our tests on 35 oxides of early transition metals to which it gave over 4 eV, HSE06's gap was always wider than the measured one, mostly an edge of absorption, by 1.0 eV on average."}}, "run_times": {"this_property": ["HSE06 single point with band energies (9 atoms, 45 k-points, bands at 8 k-points): 11 s on 16 vCPUs (AMD EPYC).", "r²SCAN+SOC single point with band energies (9 atoms, 72 k-points, with a search for the band edges over many further k-points): 4 s on 16 vCPUs (AMD EPYC).", "Together these used 4.0 vCPU-minutes.", "Of these, the runs added for a study of the band edges with spin–orbit coupling (methods run: r²SCAN+SOC) used 64 vCPU-seconds.", "A calculation may also rest on runs that weren't added for it."]}}